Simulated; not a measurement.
{"formula": "RhSbS4", "space_group": "C2/m", "property": "Seebeck coefficient against doping and temperature", "of": {"carriers": "holes"}, "method": {"name": "Boltzmann equation at a constant relaxation time, on HSE06's bands with spin–orbit coupling, as our own script fitted them to its levels and r²SCAN's", "program": "The DFT code and BoltzTraP2 26.3.1", "known_error": "In our only tests with gaps over 1 eV in r²SCAN, on three oxides and TiCoSb, whose gaps reach 2.2 eV, it fell short of all 14 measured coefficients, typically by a third."}, "notes": ["BoltzTraP2 interpolated the bands from 451 k-points that symmetry leaves distinct, and misses further points near the edges by about 1 meV.", "Each mass is that of one parabolic band with as many holes and the same conductivity or Seebeck coefficient.", "The values without an axis are for grains of all orientations side by side. In so low a symmetry the axes are the conductivity's principal ones, which are found anew at each doping and temperature.", "While one sign of carrier conducts, the coefficient depends on how the relaxation time changes with energy, and not on its length. The second set of values has scattering in proportion to the density of states, which in doped crystals missed measurements by more, nearly always falling short, and sometimes had the wrong sign.", "Doping only moves the Fermi level in the static crystal's bands, which is crude at 10²¹ per cm³. Phonon drag and polarons are left out, and whether the crystal can be so doped or so heated isn't calculated.", "The remaining notes are on the crystal's structure and ground state.", "The gap in r²SCAN+rVV10 is typically 20 to 30% too narrow, by our tests."], "caution": "Some of these results are doubtful; see the notes after them.", "structure": {"cell": {"a": 11.545, "b": 3.573, "c": 6.148, "beta": 100.78}, "sites": [["Rh", "2a", 0, 0, 0], ["Sb", "2d", 0, 0.5, 0.5], ["S", "4i", 0.1236, 0, 0.3546], ["S", "4i", 0.3873, 0, 0.1127]], "relaxed_in": "r²SCAN+rVV10", "starting_structure": "a calculated one from the Alexandria database"}, "values": {"net_doping_per_cm3": [1e+18, 1e+19, 1e+20, 1e+21], "seebeck_coefficient_microvolt_per_K": {"300 K": [578, 380, 186, 55], "600 K": [661, 463, 268, 109], "900 K": [720, 522, 326, 152]}, "seebeck_coefficient_with_scattering_by_density_of_states_microvolt_per_K": {"300 K": [554, 356, 161, 14], "600 K": [617, 419, 222, 44], "900 K": [660, 462, 264, 80]}, "seebeck_coefficient_by_axis_microvolt_per_K": {"best conducting": {"300 K": [566, 367, 172, 35], "600 K": [635, 437, 241, 69], "900 K": [679, 481, 284, 100]}, "second": {"300 K": [630, 432, 235, 90], "600 K": [734, 536, 340, 168], "900 K": [796, 598, 400, 211]}, "third": {"300 K": [605, 406, 209, 55], "600 K": [676, 478, 280, 100], "900 K": [723, 526, 328, 145]}}, "conductivity_over_relaxation_time_1e18_per_ohm_m_s": {"300 K": [0.028, 0.28, 2.7, 23], "600 K": [0.025, 0.25, 2.5, 21], "900 K": [0.022, 0.22, 2.1, 19]}, "conductivity_over_relaxation_time_by_axis_1e18_per_ohm_m_s": {"best conducting": {"300 K": [0.065, 0.65, 6.1, 37], "600 K": [0.05, 0.5, 4.8, 31], "900 K": [0.037, 0.37, 3.6, 25]}, "second": {"300 K": [0.011, 0.11, 1.2, 21], "600 K": [0.016, 0.16, 1.7, 23], "900 K": [0.02, 0.2, 2.0, 23]}, "third": {"300 K": [0.0087, 0.087, 0.92, 9.9], "600 K": [0.0093, 0.093, 0.93, 8.5], "900 K": [0.0084, 0.084, 0.83, 7.2]}}, "undoped_seebeck_coefficient_microvolt_per_K": {"900 K": 239}, "undoped_seebeck_coefficient_with_scattering_by_density_of_states_microvolt_per_K": {"900 K": 390}, "undoped_seebeck_coefficient_by_axis_microvolt_per_K": {"best conducting": {"900 K": 780}, "second": {"900 K": 117}, "third": {"900 K": -354}}, "undoped_conductivity_over_relaxation_time_1e18_per_ohm_m_s": {"900 K": 0.00036}, "undoped_conductivity_over_relaxation_time_by_axis_1e18_per_ohm_m_s": {"best conducting": {"900 K": 0.00041}, "second": {"900 K": 0.00036}, "third": {"900 K": 0.0003}}, "undoped_carriers_of_each_sign_per_cm3": {"900 K": 1e+16}, "fermi_level_below_the_valence_band_top_eV": {"300 K": [-0.12, -0.06, 0.01, 0.17], "600 K": [-0.28, -0.16, -0.04, 0.15], "900 K": [-0.48, -0.3, -0.11, 0.11]}, "conductivity_mass_in_electron_masses": {"300 K": [1.0, 1.0, 1.0, 1.2], "600 K": [1.1, 1.1, 1.1, 1.4], "900 K": [1.3, 1.3, 1.3, 1.5]}, "seebeck_mass_in_electron_masses": {"300 K": [1.9, 1.9, 1.8, 1.9], "600 K": [1.8, 1.8, 1.8, 2.0], "900 K": [1.9, 1.9, 1.9, 2.1]}, "highest_power_factor_over_relaxation_time_1e10_W_per_m_K2_s": {"300 K": 9.6, "600 K": 25, "900 K": 43}, "doping_at_that_power_factor_per_cm3": {"300 K": 1e+20, "600 K": 7e+20, "900 K": 1e+21}, "seebeck_coefficient_at_that_power_factor_microvolt_per_K": {"300 K": 161, "600 K": 129, "900 K": 152}, "gap_of_these_bands_eV": 1.69}, "ground_state": {"method": "r²SCAN+rVV10", "program": "dft", "energy_above_hull_meV_per_atom": 0, "magnetic_order": "none"}, "notes_on_the_results": {"notes": ["The bands are r²SCAN's, corrected by a fit to HSE06's own levels at 77 k-points. Near the edges the fit misses a point that is left out of it by about 9 meV, on average.", "The bands have a gap of 1.69 eV, against a gap of 1.31 eV in r²SCAN with spin–orbit coupling.", "Within 0.3 eV of their top, the valence bands have maxima at Γ (one valley) and at the zone-boundary point k = (1, 0, 0) (one valley, 0.21 eV lower). Here k is in the reciprocal axes of the conventional cell. Valleys with a barrier of under 15 meV between them count as one.", "The undoped values hang on the gap, and the coefficient above all on the assumption that electrons and holes have the same relaxation time. At 900 K they hold only for a perfect crystal, since a real one's defects can outnumber so few carriers. At 900 K the coefficient can be tens of μV/K off, since the sums count no state over 18 kT from the Fermi level. At 300 and 600 K the gap is too wide for the sums to give them.", "The highest power factor is sought among the dopings of 10¹⁷ to 10²¹ per cm³ that give the coefficient the carriers' own sign, and leave the Fermi level within 0.5 eV of the gap. At 900 K it is still rising at one of those limits."]}, "run_times": {"this_property": ["r²SCAN single point, 2 runs (6 atoms): 6 s (80 k-points) and 9 s (324 k-points) on 4 vCPUs (AMD EPYC).", "r²SCAN single point with band energies, 2 runs (6 atoms, 80 k-points): 6 s (bands at 42 k-points) and 10 s (bands at 142 k-points) on 4 vCPUs (AMD EPYC).", "r²SCAN+SOC single point with band energies, 7 runs (6 atoms, 80 k-points): from 6 s (bands at 25 k-points) to 18 s (bands at 150 k-points) on 16 vCPUs (AMD EPYC), summing to 84 s.", "Gaussian-process model of a hybrid's correction to the bands, 4 runs: 1 to 2 s each on 4 vCPUs (Intel Xeon), summing to 7 s.", "HSE06+SOC single point with band energies, 3 runs (6 atoms, 72 k-points, light settings): from 42 s (bands at 16 k-points) to 48 s (bands at 20 k-points) on 16 vCPUs (AMD EPYC), summing to 2.2 min.", "BoltzTraP2, band interpolation and Boltzmann transport (6 atoms, 7 bands, 451 irreducible k-points): 7 s on 4 vCPUs (Intel Xeon).", "BoltzTraP2, band interpolation and search for valleys (6 atoms, 7 bands, 451 irreducible k-points): 4 s on 4 vCPUs (Intel Xeon).", "Together these used 61 vCPU-minutes."]}}